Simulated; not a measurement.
{"film": "amorphous Ga–Zn oxide (Ga:Zn = 1:5)", "defect": "an added H₂ molecule", "series": "H₂ molecules in amorphous Ga–Zn oxide (Ga:Zn = 1:5), from site to site", "method": "Plane-wave PAW DFT in our DFT code, at the one k-point (¼, ¼, ¼) and at the film's own fixed lattice. r²SCAN found the structures, with the middle of a smooth cutoff at 330 eV in the searches and then at 540 eV. HSE06, DD-PBE0 and HISS are single points at those structures, at 510 eV. DD-PBE0 has 1/ε∞ = 0.288 of exact exchange, by the film's calculated ε∞, and HISS is a double range-separated hybrid. An even number of electrons was relaxed without spin, and then tested for a lower magnetic state in r²SCAN, but in the hybrids only at saddles with a narrow gap. \"HSE06, relaxed\" is no single point, but has each structure converged again in HSE06. At each charge DFT relaxed starting structures about the site, and for a full shell that stayed there a learned potential proposed more. The lowest form at the site was taken, which needn't be the lowest in the cell. Where hops were searched, it then settled, step by step, into any lower minimum that it reaches with its electrons kept, either over less than 0.2 eV or, if that minimum is no hop away, by a way no higher than its lowest hop. Values are for the settled form unless they say otherwise. Only intact H₂ was searched, and a split pair may lie lower. Its turning is treated as a harmonic vibration, which is crude in a wide void. A formation energy has the Fermi level at the conduction edge, counts O from ½O₂ and H from ½H₂ at rest, and has Kumagai and Oba's correction for a charge's images. A level (q/q′) is the Fermi level at which those charges tie. Levels are counted from the same method's conduction edge in the perfect cell, with its atoms at rest, so a negative one is in the gap and a positive one in the band. That edge is at Γ, from a 2×2×2 mesh. Electrons that spread over more than a quarter of the atoms are the band's, and give no value. Atoms' shares and charges, lengths and harmonic wavenumbers are r²SCAN's. A free energy adds the ideal gas and three modes for each atom that comes or goes, and no other change in the film's vibrations or edges. To see whether the glass itself had relaxed, each full shell's form was undone, with any missing O put back in the best of up to 25 holes. A form one hop away wasn't, and may include such a gain. It's the end of one of the lowest few hops, and others may end lower. In, Ga and Zn count as bonded to O within 2.65, 2.35 and 2.5 Å, and to H within 2.45, 2.2 and 2.25. A bond to O is broken or made if it passes that by 0.15 Å on both sides. Coordinates are in Å from the O, the vacant site, the H or the middle of two H.", "film's_making": "The film is modelled by 7 cubic, periodic and stoichiometric cells of 150 atoms, with no surface and no hydrogen of their own. A learned potential cooled each from a melt, at 30 K/ps from 1,900 to 700 K, at no pressure. Most compositions were cooled more slowly, but those like this one then tend to crystallise. 1 more of this film's cells was dropped for beginning to crystallise. r²SCAN relaxed the cells to zero pressure, though a cube keeps a shear stress of about 1 GPa, and aged them: it put a vacancy (neutral, and +2) or a proton at each O, or a hydride beside each metal atom, relaxed, undid that and relaxed again, and kept any form that was over 0.04 eV lower with no O–O or metal–metal bond. A wider search can still find lower ones. A sputtered or ALD film isn't made so, and its structure may differ.", "known_errors": "At 34 sites r²SCAN's search was repeated with twice the effort and another seed. Of their 60 forms, 49 kept their energy within 0.05 eV. Seven came out lower, by up to 0.4 eV (about 30% of r²SCAN's gap), and four higher, by up to 0.75. Forms in five compositions were relaxed again in cells eight times as large, in r²SCAN at the lower cutoff and with no new search. Some bare vacancies then gave their electrons to the band, and fell by 0.4 to 1.5 eV (30% of r²SCAN's gap or more), so the small cell can hold forms that a film wouldn't. They were all three neutral ones whose filled level lay within 0.3 eV of the conduction edge, three of 13 from there to 0.7, and seven of nine at +1 within 0.6, but none of 13 deeper forms. With electrons kept at the defect, 39 levels moved by 0.05 eV (root mean square; 4% of that gap), and 81 formation energies by 0.06, but 20 others, in which more than five atoms move over 0.5 Å, by 0.18 (15%). At the same structures, 16 r²SCAN levels differed in VASP by 0.04 eV, and 40 formation energies by 0.07 (root mean squares; 3 and 5% of the gap). From each method's conduction edge, 29 levels lay on average 0.57 eV higher in r²SCAN than in the RPA with G₀W₀'s edge, and 0.40 higher in HSE06 (19 and 14% of G₀W₀'s gap). DD-PBE0's and HISS's differed from the RPA's by 2 and 5% of it (root mean squares), though their gaps are 17% wider.", "lab_check": "We found no measured energy of H₂ in such a film, so that is unchecked. In crystalline ZnO, r²SCAN's harmonic H–H stretch was 1.4% under the one that measured lines imply.", "cell": {"atoms": "Ga12 Zn60 O78", "side_Å": 12.24, "film's_density_g/cm³": 5.27}, "site": "cell 6, site 84, an O that was chosen beside its cell's widest void", "cell's_gap_eV": {"r²SCAN": 1.38, "HSE06": 2.57, "DD-PBE0": 3.63, "HISS": 3.46, "HSE06, relaxed": 2.59}, "charges": [{"charge": "0", "starting_structures": "33, of which 2 went to another place or bonding", "hydrogen_is": "H₂", "hydrogen": [{"nearest_O_Å": 2.534, "other_H_Å": 0.749, "Bader_charge_e": -0.01}, {"nearest_O_Å": 2.642, "other_H_Å": 0.749, "Bader_charge_e": 0.0}], "from_the_chosen_site_Å": 2.33, "film's_change": {"furthest_move": "Zn by 1.03 Å", "move_over_0.5_Å": "3 Zn and 2 O", "bonds_broken": "4 Zn–O", "bonds_made": "5 Zn–O"}, "atoms_within_3.5_Å_xyz": "H 0.22 0.03 -0.30; H -0.22 -0.03 0.30; Zn -0.62 -2.31 -0.03; O 0.38 2.52 0.67; Zn 2.13 1.62 0.11; Zn -1.14 2.40 -0.57; O -1.67 -1.75 -1.47; O 0.78 -2.44 1.32; O 2.11 0.95 -1.71; Ga -1.78 -0.19 -2.39; O -2.49 1.09 -1.29; Zn 1.61 -0.94 -2.37; O -1.74 -1.80 1.73; O 2.69 0.18 1.42; Zn 1.58 -1.07 2.44; O -0.13 -0.25 -3.20; Zn -1.72 -0.33 3.00", "H's_wavenumbers_cm⁻¹": [4273, 529, 413, 342, 266, 199], "formation_energy_eV": {"r²SCAN": 0.17, "HSE06": 0.33, "DD-PBE0": 0.3, "HISS": 0.28, "HSE06, relaxed": 0.32}, "a_lower_form_one_hop_away": {"hop": "from H₂ to one H on metal and a hydroxyl", "barrier_in_r²SCAN_eV": 0.4, "formation_energy_eV": {"r²SCAN": -0.26, "HSE06": -0.26, "DD-PBE0": -0.3, "HISS": -0.37, "HSE06, relaxed": -0.26}}, "to_add_for_a_free_energy_eV": {"for its H, against 0.05 bar of H₂": {"100 °C": 0.56}}}], "note_on_the_runs": "A run of rough relaxations has up to four, with the time of all and the steps of the longest.", "run_times": ["rough r²SCAN relaxations of a search, in our DFT code, 12 runs (150 to 152 atoms): 62 to 1,920 s each on 4 vCPUs (AMD EPYC, Intel Xeon).", "relaxations with a learned potential, and not DFT (152 atoms): 6 s on one shared H100.", "r²SCAN relaxation and single point, in our DFT code, 3 runs (150 to 152 atoms): 153 to 641 s each on 8 vCPUs (AMD EPYC, Intel Xeon).", "single points in HSE06, DD-PBE0, HISS, with the search for lower states, in our DFT code, 2 runs (150 to 152 atoms): 45 to 67 s each on one H100.", "HSE06 relaxation and single point, in our DFT code, 2 runs (150 to 152 atoms): 18 to 25 s each on one H100.", "r²SCAN force constants by finite differences, in our DFT code (152 atoms): 285 s on 8 vCPUs (AMD EPYC).", "the molecule H₂ in each method, in our DFT code (2 atoms): 46 s on one H200.", "single points in r²SCAN, HSE06, DD-PBE0, HISS, with the search for lower states, in our DFT code (150 atoms): 99 s on one H100.", "single points in HSE06, with the search for lower states, in our DFT code (150 atoms): 33 s on one H100."]}